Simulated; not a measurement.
{"formula": "ZrSe2", "space_group": "I4/m", "property": "spin–orbit splittings at the band edges", "method": {"name": "r²SCAN with spin–orbit coupling", "program": "dft", "known_error": "In our tests on 11 semiconductors with no atom heavier than tellurium, r²SCAN's split-off energies were typically 5% under the measured ones (in Carrier and Wei, arXiv:cond-mat/0403409), while its gaps are usually too narrow, and its spin splittings have had only one test against measurement (Sakano et al., arXiv:1205.3005)."}, "notes": ["The bands, and so the gap, were made self-consistent with spin–orbit coupling, with no atom moved.", "The crystal has an inversion, which with time reversal keeps every level twofold, so no band's spins are split.", "Coordinates of k are in the reciprocal axes of the conventional cell."], "caution": "Some of these results are doubtful; see the notes after them.", "structure": {"cell": {"a": 13.777, "c": 3.814}, "sites": [["Zr", "8h", 0.1627, 0.3302, 0], ["Se", "8h", 0.0374, 0.6661, 0], ["Se", "8h", 0.3067, 0.6456, 0]], "relaxed_in": "r²SCAN+rVV10", "starting_structure": "a calculated one from the Open Quantum Materials Database"}, "values": {"r²SCAN_gap_without_the_coupling_eV": 0.93, "r²SCAN_gap_with_the_coupling_eV": 0.85, "valence_top_at": "Γ", "conduction_bottom_at": "near k = (0.13, 0.71, 0)", "valence_spin_splitting_meV": 0, "valence_spin_splitting_coefficient_α_eV_Å": 0, "conduction_spin_splitting_meV": 0, "conduction_spin_splitting_coefficient_α_eV_Å": 0}, "measured": ["Measured on ZrSe2 (1T, P-3m1): band gap 1.2 eV.", "Measured on ZrSe2 (phase not stated): band gap 1.2 eV (single crystal, 298 K, indirect, E perpendicular to c, optical transmission).", "Measured on ZrSe2 (P-3m1): band gap 1.12 eV (single crystal, optical absorption)."], "ground_state": {"method": "r²SCAN+rVV10", "program": "dft", "energy_above_hull_meV_per_atom": 92, "magnetic_order": "none"}, "notes_on_the_results": {"notes": ["Without the coupling, the valence edge at Γ has three levels within 249 meV. With it, the second pair of levels there lies 203 meV lower than the first, and the third 387 meV lower. The closest fit to one threefold level has a split-off energy of 226 meV. That doesn't count as a value, since without the coupling another level lies only 58 meV beyond them, and may be among those pairs.", "Without the coupling, the conduction edge isn't a threefold level that lies clear of the other bands, so it gets no split-off energy.", "The remaining notes are on the crystal's structure and ground state.", "The crystal lies 92 meV per atom above another structure of this formula, one from the Materials Project in space group P-3m1.", "At its size, the gap in r²SCAN+rVV10 is typically 20 to 40% too narrow, by our tests, and can be under half the real one."]}, "run_times": {"this_property": ["r²SCAN single point, 2 runs (12 atoms): 7 s (24 k-points) and 13 s (135 k-points) on 4 vCPUs (AMD EPYC).", "r²SCAN single point with band energies (12 atoms, 81 k-points, bands at 68 k-points): 13 s on 16 vCPUs (AMD EPYC).", "r²SCAN single point with band energies, 2 runs (12 atoms, 81 k-points): 13 s (bands at 10 k-points) and 23 s (bands at 33 k-points) on 4 vCPUs (AMD EPYC).", "r²SCAN+SOC single point with band energies (12 atoms, 40 k-points, with a search for the band edges over many further k-points): 21 s on 16 vCPUs (AMD EPYC).", "Together these used 13 vCPU-minutes."]}}